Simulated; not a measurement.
{"material": "amorphous As₄₈Ge₉Se₄₃", "family": "chalcogenide glasses", "design": {"Ge": 9, "As": 48, "Sb": 0, "Si": 0, "Ga": 0, "chalcogens": {"Se": 100}}, "nominal_atomic_percent": {"As": 48, "Ge": 9, "Se": 43.0}, "method": "A learned potential (a NEP fitted to r²SCAN-D3) cooled 16 melts of about 400 atoms from 1400 K at 0.5 K/ps in LAMMPS. The melts were cooled under 0.1 GPa, which was then released. The densities and neighbours are the potential's, at 300 K, over the 16 that stayed amorphous. The mean coordination counts an atom's neighbours, which lie within 1.18 times the sum of the covalent radii. The neighbours are counted in the same way. The rest are means over small cells, which the potential quenched faster. r²SCAN-D3 in the DFT code relaxed the atoms without spin, in a cell whose volume the potential had set, and HSE06 was run on the result. A gap lies between a cell's highest filled and lowest empty levels at Γ. The gap without tail states leaves about four orbitals per hundred atoms out of each band. The formation energy is from the elements' crystals, with no correction. The quench is many orders of magnitude faster than any real melt's, and the glass has no hydrogen or pores, so a deposited film may be denser or lighter. This composition may crystallise or unmix when it is really melted. In tests r²SCAN-D3 lowered the potential's resting cells by 20 to 75 meV/atom, so the potential's structures are approximate.", "check_against_measurements": {"summary": "This method's density was compared with 44 bulk chalcogenide glasses. It was 5% low on average and 12% low at worst, and a change between any two was off by 4.4% (root mean square). Between like glasses of one series it did no better than keeping the volume of an atom constant. The error follows the composition, for a reason that is unchecked. Ge–As–Se glasses with at most 25% Ge and at least 60% Se were 6 to 10% too light and GeS₂ 12%, while selenides with 33 to 40% Ge were within 2%, glasses with Ga within about 3%, and tellurides 0 to 5% too light. The number density is the same quantity over the known mean mass, so it has the same errors. No deposited film was compared, and nor was any gap, formation energy or coordination number.", "properties": {"density": {"bar": "met", "least_change_taken_as_resolved": "13%"}, "number density": {"bar": "met", "least_change_taken_as_resolved": "13%"}}}, "density_g_per_cm3": {"mean": 4.278, "standard_error": 0.012}, "atoms_per_nm3": {"mean": 33.694, "standard_error": 0.092}, "mean_coordination": {"mean": 2.675, "standard_error": 0.002}, "formation_energy_ev_per_atom": {"mean": -0.021, "standard_error": 0.002}, "r2scan_gap_ev": {"mean": 1.084, "standard_error": 0.092}, "r2scan_gap_without_tail_states_ev": {"mean": 1.643, "standard_error": 0.022}, "hse06_gap_ev": {"mean": 1.483, "standard_error": 0.107}, "hse06_gap_without_tail_states_ev": {"mean": 2.104, "standard_error": 0.024}, "each_glass_density_g_per_cm3": [4.326, 4.291, 4.338, 4.269, 4.352, 4.278, 4.243, 4.292, 4.261, 4.274, 4.285, 4.297, 4.203, 4.167, 4.305, 4.264], "neighbours": {"As": {"As": {"number": 1.693, "distance_angstrom": 2.51}, "Ge": {"number": 0.133, "distance_angstrom": 2.479}, "Se": {"number": 1.192, "distance_angstrom": 2.427}}, "Ge": {"As": {"number": 0.708, "distance_angstrom": 2.479}, "Ge": {"number": 0.035, "distance_angstrom": 2.516}, "Se": {"number": 3.25, "distance_angstrom": 2.392}}, "Se": {"As": {"number": 1.331, "distance_angstrom": 2.427}, "Ge": {"number": 0.68, "distance_angstrom": 2.392}, "Se": {"number": 0.005, "distance_angstrom": 2.362}}}, "small_cells": {"asked": 6, "relaxed": 6, "with_hse06": 6, "whose_relaxation_ended_early": 0, "with_crystalline_order": 0}, "run_times": ["a learned potential's quench at 0.5 K/ps in LAMMPS, 4 melts to a run, 4 runs (400 atoms): 7,047 to 7,108 s each on 4 vCPUs (AMD EPYC).", "a learned potential's quench of 6 small cells in LAMMPS (79 atoms): 321 s on 4 vCPUs (AMD EPYC).", "r²SCAN-D3 relaxation, 6 runs (79 atoms): 188 to 416 s each on 16 vCPUs (AMD EPYC, Intel Xeon).", "r²SCAN-D3 single point, 6 runs (79 atoms): 10 to 18 s each on 16 vCPUs (AMD EPYC, Intel Xeon).", "HSE06 single point, 6 runs (79 atoms): 25 to 93 s each on 16 vCPUs (AMD EPYC)."]}